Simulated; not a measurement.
{"formula": "La2MgPt2", "space_group": "P4/mbm", "property": "plasma frequency and Fermi velocity", "method": {"name": "r²SCAN", "program": "The DFT code and BoltzTraP2 26.3.1", "known_error": "In our tests on 28 metals, its plasma frequencies missed the measured ones by 13% in the median and were mostly too high, most of all in the magnets Fe and FeSn, at 1.7 and 2.6 times the measured."}, "notes": ["BoltzTraP2 interpolated the bands from 564 irreducible k-points. The sums over the Fermi surface are at 300 K, without spin–orbit coupling. The plasma frequency is Drude's, unscreened. All electrons are taken to have one mean free path λ, which isn't calculated. Correlations that make electrons heavier are left out."], "structure": {"cell": {"a": 7.857, "c": 4.016}, "sites": [["La", "4g", 0.1678, 0.6678, 0], ["Mg", "2b", 0, 0, 0.5], ["Pt", "4h", 0.3636, 0.8636, 0.5]], "relaxed_in": "r²SCAN", "starting_structure": "a calculated one from the Open Quantum Materials Database"}, "values": {"plasma_frequency_eV": 3.64, "rms_fermi_velocity_1e5_m_per_s": 4.38, "resistivity_times_mean_free_path_1e-16_ohm_m2": 17.1}, "ground_state": {"method": "r²SCAN", "program": "dft", "energy_above_hull_meV_per_atom": 31, "magnetic_order": "none"}, "notes_on_the_results": {"notes": ["On their own k-mesh, these sums have 0.66 states per eV and atom at the Fermi level.", "The resistivity times λ is 18.1 × 10⁻¹⁶ Ω m² in the ab plane and 15.5 along c, with a harmonic mean of 17.1."]}, "run_times": {"this_property": ["r²SCAN single point with band energies (10 atoms, 180 k-points, bands at 42 k-points): 22 s on 4 vCPUs (AMD EPYC).", "r²SCAN single point with band energies, 6 runs (10 atoms, 180 k-points): from 12 s (bands at 96 k-points) to 23 s (bands at 564 k-points) on 16 vCPUs (AMD EPYC), summing to 1.9 min.", "BoltzTraP2, band interpolation and Boltzmann transport, 4 runs (10 atoms): from 4 s (8 bands, 42 irreducible k-points) to 8 s (10 bands, 564 irreducible k-points) on 4 vCPUs (AMD EPYC), summing to 22 s.", "Together these used 33 vCPU-minutes."]}}